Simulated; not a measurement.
{"material": "amorphous Si₈₈H₁₂ at 2.167 g/cm³", "nominal_atomic_percent": {"H": 12.0, "Si": 88.0}, "how_its_cells_were_made": "Learned potentials (NEPs) cooled 6 melts of about 109 atoms (starting temperature 2000 to 2300 K) at 19 to 320 K/ps, at the stated density. Of several coolings of each, the amorphous one of lowest energy was annealed by the learned potential PET-MAD. The amorphous ones were 5 from NEP89 and 1 from the NEP fitted to PBEsol. VASP, in r²SCAN+rVV10 without spin, then relaxed each glass's atoms at 0 K. Springs hindered gas molecules from forming while it was hot. The density is an input. So fast a quench leaves far more dangling bonds than a real film has, and the composition may really crystallise or unmix.", "cell": "Number 2 of 6. One cell's values scatter about the glass's.", "atoms_in_the_cell": {"H": 12, "Si": 94}, "structure": {"method": "A learned potential's quench, last relaxed in r²SCAN+rVV10 by our DFT code.", "cubic_cell_side_angstrom": 12.667, "positions_angstrom": {"H": [[9.18, 8.05, 10.63], [5.0, 10.22, 1.88], [6.28, 4.41, 4.38], [7.26, 6.88, 0.75], [8.97, 7.21, 1.39], [10.62, 4.32, 0.32], [8.49, 4.17, 4.69], [7.88, 6.45, 4.17], [10.3, 3.35, 3.14], [1.87, 0.04, 0.19], [4.7, 10.79, 12.2], [4.17, 4.68, 9.44]], "Si": [[11.36, 3.19, 12.34], [4.45, 4.09, 10.81], [10.02, 6.12, 8.89], [11.87, 7.47, 9.61], [7.22, 4.43, 7.69], [6.18, 2.55, 10.52], [9.88, 2.62, 10.59], [9.26, 10.51, 4.74], [4.3, 11.26, 7.36], [5.66, 0.32, 11.03], [2.84, 2.75, 11.77], [9.92, 0.11, 4.56], [6.04, 8.88, 4.32], [7.57, 0.65, 8.03], [1.73, 5.37, 1.48], [2.76, 8.54, 0.56], [10.8, 3.17, 6.61], [7.36, 9.63, 8.56], [0.81, 4.01, 11.66], [3.37, 0.5, 6.34], [8.59, 9.95, 12.54], [3.44, 3.51, 4.48], [1.95, 10.42, 4.75], [2.56, 12.16, 1.41], [2.5, 10.34, 8.5], [4.78, 6.11, 11.86], [0.46, 10.78, 11.41], [7.44, 1.82, 2.12], [4.27, 2.82, 0.97], [4.39, 1.32, 4.36], [11.39, 10.53, 7.85], [1.84, 12.0, 9.99], [0.56, 6.36, 11.23], [6.36, 6.95, 10.36], [2.68, 7.76, 5.95], [9.54, 7.26, 6.78], [5.96, 6.15, 6.71], [6.12, 2.48, 8.24], [1.13, 1.19, 6.49], [0.54, 1.9, 2.67], [8.18, 1.14, 5.79], [0.52, 3.3, 9.43], [12.12, 10.78, 2.01], [3.99, 10.42, 0.8], [9.39, 0.47, 9.66], [7.83, 8.72, 10.71], [6.26, 0.24, 0.75], [2.93, 7.17, 2.38], [11.6, 12.0, 0.01], [5.11, 6.97, 3.12], [9.36, 9.61, 7.01], [2.47, 3.41, 2.37], [0.84, 9.89, 6.88], [7.93, 3.66, 11.47], [7.94, 11.47, 1.52], [7.98, 5.35, 9.81], [11.91, 7.33, 0.33], [3.47, 0.93, 10.38], [9.86, 8.34, 1.02], [4.34, 0.77, 2.01], [6.61, 0.67, 4.16], [11.49, 0.99, 6.03], [4.14, 9.64, 5.63], [5.61, 7.88, 8.35], [10.61, 9.35, 3.07], [2.32, 4.0, 8.05], [1.59, 3.47, 5.94], [8.59, 3.46, 6.0], [5.07, 5.22, 4.72], [11.16, 0.13, 8.16], [11.62, 6.72, 5.83], [11.52, 1.36, 1.09], [3.37, 8.2, 9.16], [3.81, 2.02, 8.17], [0.57, 0.97, 8.81], [6.61, 3.75, 0.99], [9.94, 11.26, 11.16], [12.22, 4.51, 5.4], [2.44, 6.44, 7.84], [11.73, 3.81, 3.24], [9.51, 0.64, 2.23], [10.95, 3.88, 8.82], [12.05, 7.63, 3.77], [2.81, 7.3, 11.29], [7.55, 7.25, 5.4], [1.6, 8.24, 3.93], [11.5, 9.78, 10.03], [6.09, 6.06, 1.18], [0.37, 7.55, 7.49], [6.16, 11.65, 8.85], [7.18, 10.92, 3.67], [0.59, 9.27, 0.59], [1.03, 12.12, 3.19], [12.26, 5.9, 2.2]]}}, "density": {"method": "It's an input.", "g_per_cm3": 2.17}, "pressure": {"method": "The static pressure at that density, in r²SCAN+rVV10 by our DFT code.", "known_error": "It was within 1.5 GPa of VASP's in 19 films. It depends on the quench, and isn't a prediction of a deposited film's stress.", "gpa": -0.7}, "thermal_conductivity": {"method": "Calculated by the harmonic theory of Allen and Feldman, in r²SCAN+rVV10 without spin, by our plane-wave PAW DFT code. That relaxed the cell's atoms again at its volume, to 0.003 eV/Å, and found its force constants by perturbation theory, at 500 eV and the k-point (¼, ¼, ¼). They were interpolated to 4×4×4 wavevectors. The long-ranged forces of the Born charges are left out in this cell, where the filled and empty levels at that k-point, which may be a defect's, lie within 0.5 eV, and the levels there are smeared by 0.05 eV. A mode's diffusivity sums its couplings to the others by the heat flux, and we gave that sum's delta function a Gaussian's standard deviation of 1.1 meV, which is four spacings of the lower half of the modes. The modes have Bose–Einstein statistics, and the structure is frozen at every temperature. Anharmonicity, the long free paths of sound waves, any electrons' heat and a film's interfaces are left out.", "known_error": "It failed its check, and can read far too low. For 17 films of silicon nitride, silicon and carbon at room temperature, it gave a median 0.7 of the measured value, and 0.4 to 1.0 for eight in ten. It told them apart no better than one constant does. Hydrogenated silicon came out at a third of the measured value, and a bulk diamond-like carbon at under a tenth. Three carbon films read 0.8 to 1.5 at room temperature, and 0.4 to 0.9 at 100 K.", "cautions": ["Some of these results are doubtful; see the notes after them."], "at_300_k_w_per_m_k": 0.654, "along_x_y_and_z_at_300_k_w_per_m_k": [0.663, 0.676, 0.623], "by_temperature_w_per_m_k": {"100 K": 0.407, "150 K": 0.525, "200 K": 0.591, "250 K": 0.63, "300 K": 0.654, "400 K": 0.68, "500 K": 0.693, "600 K": 0.701}, "notes_on_the_results": {"cautions": ["In this cell, halving or doubling the Gaussian changes the value at 100 K by 14%."]}}, "run_times": ["r²SCAN+rVV10 relaxation, perturbation theory and Allen–Feldman sums in our DFT code (106 atoms): 1,464 s on 16 vCPUs (AMD EPYC)."]}